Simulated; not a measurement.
{"formula": "C8H16N2O3", "space_group": "P-1", "property": "effective masses", "method": {"name": "r²SCAN+rVV10 without spin–orbit coupling or phonons, as the bare bands' conductivity masses, averaged over each edge's carriers at 300 K", "program": "The DFT code and BoltzTraP2 26.3.1"}, "notes": ["A carrier's mass is the harmonic mean over directions.", "The distance to the next band is the least at one k-point, among the states within 0.1 eV of the edge.", "Values are capped at 50 mₑ. A heavier mass is only rough, and the interpolation's noise can make it far too light.", "Coordinates of k are in the reciprocal axes of the conventional cell.", "The remaining notes are on the crystal's structure and ground state.", "In a crystal of molecules, the gap in r²SCAN+rVV10 was typically 35 to 45% narrower than by G₀W₀ in our tests."], "caution": "The crystal's structure or ground state is in some doubt; see the notes after the results.", "values": {"electron_mass_mₑ": 3.9, "electron_masses_by_direction_mₑ": {"at 8° from [10−1]": 1.7, "at 10° from [101]": 6.0, "normal to the ac plane": 33}, "electron_density_of_states_mass_mₑ": 5.9, "effective_density_of_conduction_states_at_300_K_per_cm3": 3.6e+20, "conduction_bottom_at": "zone-boundary point k = (0, 0, 0.5)", "distance_to_the_next_conduction_band_eV": 0.21, "hole_mass_mₑ": 10, "hole_masses_by_direction_mₑ": {"at 2° from [1−1−1]": 4.1, "at 16° from [11−1]": 25, "at 25° from [1−11]": "over 50"}, "hole_density_of_states_mass_mₑ": 12, "effective_density_of_valence_states_at_300_K_per_cm3": 1.1e+21, "valence_top_at": "near k = (0.2, 0.04, 0.23)", "distance_to_the_next_valence_band_eV": 0.0}, "structure": {"cell": {"a": 6.742, "b": 7.725, "c": 9.35, "alpha": 86.58, "beta": 79.83, "gamma": 72.39}, "sites": [["C", "2i", 0.0189, 0.0918, 0.2624], ["C", "2i", 0.1285, 1.014, 0.7657], ["C", "2i", 0.1461, 0.6225, 0.6044], ["C", "2i", 0.1901, 0.615, 0.8484], ["C", "2i", 0.2237, 0.0459, 0.1525], ["C", "2i", 0.2544, 0.4179, 0.7984], ["C", "2i", 0.2799, 0.4326, 0.6327], ["C", "2i", 0.3292, 0.972, 0.6536], ["H", "2i", 0.0637, 0.0518, 0.3696], ["H", "2i", 0.042, 0.1576, 0.7615], ["H", "2i", 0.0818, 0.64, 0.9517], ["H", "2i", 0.1654, 0.9844, 0.8756], ["H", "2i", 0.1269, 0.3601, 0.8398], ["H", "2i", 0.2034, 0.5788, 0.3181], ["H", "2i", 0.2282, 0.3349, 0.581], ["H", "2i", 0.2546, 0.3038, 0.1593], ["H", "2i", 0.2715, 0.6521, 0.1678], ["H", "2i", 0.2921, 1.0066, 0.5444], ["H", "2i", 0.3275, 0.6584, 0.858], ["H", "2i", 0.3972, 0.3356, 0.8362], ["H", "2i", 0.4207, 0.8286, 0.6545], ["H", "2i", 0.4309, 0.0504, 0.6748], ["H", "2i", 0.4438, 0.4191, 0.5835], ["H", "2i", 0.4513, 0.1493, 0.0431], ["O", "2i", 0.0987, 0.6873, 0.4866], ["O", "2i", 0.2565, 0.5409, 0.2166], ["O", "2i", 0.302, 0.8893, 0.1026], ["N", "2i", 0.086, 0.715, 0.7306], ["N", "2i", 0.3129, 0.1772, 0.1153]], "relaxed_in": "r²SCAN+rVV10", "starting_structure": "a measured one from the Crystallography Open Database"}, "ground_state": {"method": "r²SCAN+rVV10", "program": "dft", "energy_above_hull_meV_per_atom": 88, "magnetic_order": "none"}, "notes_on_the_results": {"notes": ["Holes, whose edge lies at a point near k = (0.2, 0.04, 0.23): 4.10 mₑ at 2° from [1−1−1], 25.3 at 16° from [11−1] and 110 at 25° from [1−11], with a harmonic mean of 10.3. Their density-of-states mass, with all bands and valleys, is 12.3 mₑ. At the edge's own wavevector, the next band lies 0.21 eV lower. Among the states within 0.1 eV of the edge, that vertical distance falls to zero.", "The remaining notes are on the crystal's structure and ground state.", "Its volume ends 9% smaller and its cell's a ends 6% shorter than in the measured structure from which it began. The calculation leaves out thermal and zero-point expansion."], "on_the_method": {"known_error": "We have no test on crystals of molecules or on bands as narrow as its electrons' and holes', whose masses depend strongly on the functional, and whose real carriers often hop as small polarons."}}, "run_times": {"this_property": ["r²SCAN+rVV10 single point with band energies, 6 runs (58 atoms, 24 k-points): from 5 s (bands at 2 k-points) to 38 s (bands at 320 k-points) on 16 vCPUs, summing to 2.5 min.", "BoltzTraP2, band interpolation and Boltzmann transport (58 atoms, 6 bands, 498 irreducible k-points): 7 s on 4 vCPUs (AMD EPYC).", "Together these used 41 vCPU-minutes."]}}